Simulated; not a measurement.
{"property": "core-level binding energies and their shifts (XPS)", "surface": "Ru(0001), with a full layer of H in fcc hollows", "species": "Ru(EtCp)2 (bis(ethylcyclopentadienyl)ruthenium), adsorbed whole. No atom of it is within bonding distance of the surface, and it has no ordinary hydrogen bond.", "structure_from": "r²SCAN+rVV10 in our DFT code relaxed it, after a search with a learned potential. It's the lowest structure found in which the adsorbate stays whole, and its reactions, which may lead lower, weren't searched for. In that functional it lies at -0.96 eV from the clean slab and the free adsorbate.", "series": ["Core levels after adsorption of compounds of Ru on Ru(0001), with a full layer of H in fcc hollows, changing the ligands", "Core levels after adsorption of Ru(EtCp)2 on Ru(0001), changing how the surface is ended"], "slab": "The slab was cut from the bulk crystal, with 4 atomic layers. The lowest 2 are held at the bulk's places. Here its cell has 65 Ru, 34 H and 14 C in all, on 1.01 nm², which makes 0.99 of the added species per nm².", "definition": "A binding energy is the energy that takes one electron out of that atom's core shell, with the other electrons relaxed and the nuclei held, as in the main line of an X-ray photoelectron spectrum (XPS). It counts from the Fermi level. For a shift from a gas, the clean face's work function is added. A shift is this line less the other, so that a positive one is a higher binding energy. Its initial-state part is the change in the depth of the shell's Kohn–Sham level without a hole, and its final-state part is the rest, which is negative where the hole is better screened. Satellites, multiplets and vibrations are left out.", "method": "Plane-wave PAW DFT in VASP 6.6.1, in r²SCAN, RPBE and PBEsol, all on that one structure, with a cutoff of 450 eV, real-space projectors, Gaussian smearing of 0.15 eV, a shifted 3×3 mesh, and the Coulomb kernel cut off across the vacuum. The PAW files are Ru, H and C. Each energy is the difference of two self-consistent total energies, with and without the hole (ΔSCF). The hole is spherical and has no spin, and the rest of the core is frozen. The runs have no spin. The electron goes to the Fermi level. Our own classical correction, for a charge and its mirror image with the calculated dipole, takes out the repulsion of the hole's periodic images. Charges are Bader's, from critic2, and count the hole's own. They're only a rough guide to a shift, since a hole makes its atom's basin swell, and the border between two atoms of one element moves easily. So a species' gain of Bader electrons overstates what the hole draws from the slab, most of all where its atom is bonded to the surface. A bond here is a distance within about 0.4 Å of the sum of two covalent radii.", "scale": "The calculation gives only differences, so each functional is made to match one measured line of each element, which no shift depends on: Ru 3d5/2 at 280 eV from the Fermi level in ruthenium (as given by the X-Ray Data Booklet); C 1s at 290.84 eV in CH4 gas (as given by Wang and Chong, 2025).", "known_errors": "Our lab check was on faces of metals, clean and with atoms or small molecules. r²SCAN missed 19 measured shifts of the substrate's own top atoms by 0.07 eV on average, or 20% of their mean size (RPBE by 0.06 eV and PBEsol by 0.06 eV), and by 0.1 at most, and had the right sign in 15 of the 15 of 0.2 eV or more. It missed 34 binding energies by 0.20 eV on average, or 0.05% (RPBE by 0.26 eV and PBEsol by 0.27 eV), and by 0.7 at most. In a change of those from one species or surface to another it missed by 0.29 eV, or 23% of the changes' mean size. That met our own marks. It had no case like this one, with such a species on this sort of substrate, so these values' errors may be larger. A transition metal's own line in a compound is less sure: r²SCAN missed 6 measured shifts of Ti, Cr, Fe and Co between gases by 0.45 eV on average, or 18% (HSE06 by 0.30 eV). On the molecules by which we chose the PAW files, r²SCAN's shifts differed on average from those of all-electron PySCF, whose whole core relaxes, by 0.34 eV for Ru (5%; 3 molecules; 0.07 eV in the final-state part alone) and 0.05 eV for C (1%; 10 molecules; 0.03 eV in the final-state part alone). In tests on Al, Cu or Ru, a line moved by 0.02 eV on average and 0.07 at most with the holes twice as far apart, at the same coverage (6 holes, in PBEsol); by 0.01 eV on average and 0.02 at most with a finer k-mesh (6 holes, in PBEsol); by 0.04 eV on average and 0.14 at most with a cutoff of 600 eV and exact projectors (6 holes, in r²SCAN). At the top of a tall species the holes' distance moved one by 0.11 eV. No thicker slab of a metal was tested. No shift of a surface species from a free molecule was checked against measurements, and such a one also has the error of the face's vacuum level. The lines are for this coverage, and include the field of the species in the other cells. In three PBEsol tests outside metals, a quarter of the coverage moved a line by 0.14 to 0.37 eV, or 14 to 27% of the species' change to the vacuum level. A line also depends on its structure: bonds 0.02 Å shorter moved one molecule's Hf 4f by 0.22 eV.", "substrate": {"about": "Its own lines are of a hole in a supercell of 96 atoms of the bulk crystal, at the slab's calculated lattice. The scales' crystals have lattices of their own, so even a pure metal's line can differ a little from the one that sets its scale.", "binding_energy_eV": {"Ru 3d5/2": {"r²SCAN": 279.99, "RPBE": 280.0, "PBEsol": 279.99}}, "clean_face's_work_function_eV": {"r²SCAN": 5.0, "RPBE": 4.84, "PBEsol": 5.03}, "work_function_with_the_species_in_r²SCAN_eV": 4.58}, "lines": [{"line": "Ru 3d5/2", "atom": "Ru1", "which_is": "Ru in Ru(EtCp)2 (which has no bond to the surface), bonded to 10 C", "atoms_like_it_with_itself": 1, "bond_lengths_ang": {"C": "2.18 to 2.19"}, "height_over_the_clean_face's_outermost_heavy_atom_ang": 5.1, "doubt": "The hole draws much of an electron from the slab, although its species has no bond to the surface. That state may be weak in a spectrum, whose main line would then lie higher.", "binding_energy_eV": {"r²SCAN": 279.89, "RPBE": 279.91, "PBEsol": 279.83}, "shifts": [{"from": "the substrate's own line", "eV": {"r²SCAN": -0.1, "RPBE": -0.08, "PBEsol": -0.17}, "initial-state_part_in_r²SCAN_eV": -2.0, "final-state_part_in_r²SCAN_eV": 1.9}, {"from": "free Ru(EtCp)2's Ru bonded to 10 C", "eV": {"r²SCAN": -0.59, "RPBE": -0.62, "PBEsol": -0.57}, "initial-state_part_in_r²SCAN_eV": 0.58, "final-state_part_in_r²SCAN_eV": -1.17}], "in_r²SCAN": {"bader_charge_without_and_with_the_hole_e": [0.62, 0.36], "species'_gain_of_bader_electrons_with_the_hole": 0.41, "correction_for_the_hole's_images_already_included_eV": -0.25}}, {"line": "C 1s", "atom": "C2", "which_is": "C in Ru(EtCp)2 (which has no bond to the surface), bonded to H, 2 C and Ru", "atoms_like_it_with_itself": 8, "bond_lengths_ang": {"H": [1.08], "C": [1.43, 1.43], "Ru": [2.18]}, "height_over_the_clean_face's_outermost_heavy_atom_ang": 6.1, "doubt": "With a hole in every cell the work function is under 2 eV, so the species probably draws too many electrons. In one such test, putting the holes twice as far apart cut those by 30%, and the line by 0.11 eV.", "binding_energy_eV": {"r²SCAN": 284.27, "RPBE": 284.36, "PBEsol": 284.42}, "shifts": [{"from": "free Ru(EtCp)2's C bonded to H, 2 C and Ru (the one at 289.76 eV in r²SCAN, 1.43, 1.43 and 2.18 Å from its heavy neighbours)", "eV": {"r²SCAN": -0.49, "RPBE": -0.49, "PBEsol": -0.45}, "initial-state_part_in_r²SCAN_eV": 0.45, "final-state_part_in_r²SCAN_eV": -0.94}], "in_r²SCAN": {"bader_charge_without_and_with_the_hole_e": [-0.1, -1.21], "species'_gain_of_bader_electrons_with_the_hole": 0.33, "range_of_the_like_atoms'_initial-state_shifts_from_this_one_eV": [-0.11, 0.05], "correction_for_the_hole's_images_already_included_eV": -0.41}}, {"line": "C 1s", "atom": "C3", "which_is": "C in Ru(EtCp)2 (which has no bond to the surface), bonded to 3 C and Ru", "atoms_like_it_with_itself": 2, "bond_lengths_ang": {"C": [1.43, 1.43, 1.49], "Ru": [2.19]}, "height_over_the_clean_face's_outermost_heavy_atom_ang": 4.7, "doubt": "With a hole in every cell the work function is under 2 eV, so the species probably draws too many electrons. In one such test, putting the holes twice as far apart cut those by 30%, and the line by 0.11 eV.", "binding_energy_eV": {"r²SCAN": 284.2, "RPBE": 284.31, "PBEsol": 284.39}, "shifts": [{"from": "free Ru(EtCp)2's C bonded to 3 C and Ru", "eV": {"r²SCAN": -0.75, "RPBE": -0.73, "PBEsol": -0.7}, "initial-state_part_in_r²SCAN_eV": 0.37, "final-state_part_in_r²SCAN_eV": -1.12}], "in_r²SCAN": {"bader_charge_without_and_with_the_hole_e": [-0.08, -1.2], "species'_gain_of_bader_electrons_with_the_hole": 0.26, "correction_for_the_hole's_images_already_included_eV": -0.35}}, {"line": "C 1s", "atom": "C4", "which_is": "C in Ru(EtCp)2 (which has no bond to the surface), bonded to 3 H and C", "atoms_like_it_with_itself": 2, "bond_lengths_ang": {"H": [1.09, 1.09, 1.09], "C": [1.53]}, "height_over_the_clean_face's_outermost_heavy_atom_ang": 4.0, "binding_energy_eV": {"r²SCAN": 284.15, "RPBE": 284.26, "PBEsol": 284.18}, "shifts": [{"from": "free Ru(EtCp)2's C bonded to 3 H and C", "eV": {"r²SCAN": -1.12, "RPBE": -1.12, "PBEsol": -1.08}, "initial-state_part_in_r²SCAN_eV": 0.27, "final-state_part_in_r²SCAN_eV": -1.39}], "in_r²SCAN": {"bader_charge_without_and_with_the_hole_e": [0.01, -1.1], "species'_gain_of_bader_electrons_with_the_hole": 0.23, "correction_for_the_hole's_images_already_included_eV": -0.21}}, {"line": "C 1s", "atom": "C5", "which_is": "C in Ru(EtCp)2 (which has no bond to the surface), bonded to 2 H and 2 C", "atoms_like_it_with_itself": 2, "bond_lengths_ang": {"H": [1.09, 1.1], "C": [1.49, 1.53]}, "height_over_the_clean_face's_outermost_heavy_atom_ang": 4.1, "binding_energy_eV": {"r²SCAN": 284.42, "RPBE": 284.5, "PBEsol": 284.46}, "shifts": [{"from": "free Ru(EtCp)2's C bonded to 2 H and 2 C", "eV": {"r²SCAN": -1.01, "RPBE": -1.03, "PBEsol": -0.99}, "initial-state_part_in_r²SCAN_eV": 0.28, "final-state_part_in_r²SCAN_eV": -1.29}], "in_r²SCAN": {"bader_charge_without_and_with_the_hole_e": [0.08, -1.08], "species'_gain_of_bader_electrons_with_the_hole": 0.24, "correction_for_the_hole's_images_already_included_eV": -0.25}}], "agreement_of_the_functionals": {"shifts_whose_sign_they_agree_on": 5, "shifts_whose_sign_they_disagree_on": 0, "other_shifts_within_0.1_eV_of_zero_in_one_or_more": 1, "their_mean_span": "0.05 eV, or 7% of the shifts' mean size"}, "clean_face's_top_atoms'_binding_energies_in_r²SCAN_eV": ["Ru bonded to 3 H and 9 Ru, 0.0 Å deep: 279.77", "Ru bonded to 12 Ru, 2.1 Å deep: 280.10"], "structure": {"about": "In Å, with z along the outward normal. The atoms with lines are numbered, and the rest of the species and the slab's nearest atoms follow.", "cell_ang": [[10.788, 0.0, 0.0], [-5.394, 9.343, 0.0], [0.0, 0.0, 24.0]], "atoms": ["Ru1 0.00 0.00 0.00", "C2 -1.64 -1.08 0.94", "C3 -1.61 -1.42 -0.45", "C4 3.81 -2.41 -1.11", "C5 2.30 -2.20 -0.97", "C 1.90 -0.47 0.95", "C 1.98 -0.84 -0.43", "C 1.79 0.36 -1.20", "C 1.60 1.45 -0.30", "C 1.67 0.94 1.03", "H 2.00 -1.14 1.79", "H 1.88 -2.96 -0.31", "H 1.82 -2.32 -1.95", "H 4.25 -1.66 -1.77", "H 4.04 -3.39 -1.52", "H 4.31 -2.32 -0.14", "H 1.80 0.41 -2.27", "H 1.44 2.48 -0.59", "H 1.57 1.52 1.94", "C -1.83 -0.20 -1.18", "C -1.49 -2.79 -1.03", "C -2.85 -3.46 -1.18", "C -1.87 0.33 1.06", "C -1.99 0.87 -0.25", "H -1.86 -0.12 -2.26", "H -1.00 -2.72 -2.01", "H -0.84 -3.40 -0.41", "H -3.52 -2.86 -1.81", "H -3.33 -3.59 -0.21", "H -2.75 -4.45 -1.65", "H -1.51 -1.78 1.76", "H -1.95 0.88 1.99", "H -2.17 1.90 -0.50", "H -0.91 -0.98 -4.10", "H 1.78 -0.98 -4.10", "H -2.27 1.37 -4.09", "H -6.31 -0.97 -4.09", "H -7.66 1.36 -4.09", "H 0.43 1.36 -4.09", "H -2.27 -3.31 -4.10", "H 0.43 -3.31 -4.09", "H -3.62 -0.98 -4.09", "H 3.12 -3.31 -4.09", "H -4.96 -3.32 -4.09", "H 1.78 3.69 -4.08", "Ru -2.27 -0.20 -5.13", "Ru -0.92 -2.53 -5.12", "Ru 1.78 -2.53 -5.12", "Ru -7.66 -0.20 -5.13", "Ru 0.43 -0.20 -5.13", "H 4.48 3.70 -4.08", "Ru -3.62 -2.53 -5.12", "Ru 1.78 2.14 -5.12", "H -0.92 3.70 -4.08", "Ru -6.31 -2.53 -5.12", "Ru 3.13 4.47 -5.12"]}, "run_times": ["the ground state of a slab in VASP, in PBEsol and then RPBE and then r²SCAN (113 atoms): 5,470 s on 16 vCPUs (AMD EPYC).", "a core hole of a slab in VASP, in PBEsol and then RPBE and then r²SCAN, 5 runs (113 atoms): 1,787 to 3,731 s each on 16 vCPUs (AMD EPYC, Intel Xeon)."]}